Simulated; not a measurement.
{"fragment": "AlI", "formula": "AlI", "face": "Mo(321)", "about": "Part of a network of reactions for the thermal atomic layer deposition of Mo on itself. The slab was cut from the crystal at rev-vdW-DF2's lattice (a = 3.149 Å), and is 8.2 Å thick, with its lowest 45% of atoms held. It has narrow (110) terraces, between close-packed steps. In rev-vdW-DF2's tests of this slab with Cl, CO and an adatom, a finer k-mesh than the energies' moved an energy of adsorption by up to 0.02 eV (0.9%), a wider cell (where the site was the same) by 0.010 eV (0.5%), and more held layers by 0.007 eV (0.4%), where the percentages are of those energies' mean size.", "method": "Plane-wave PAW DFT. rev-vdW-DF2 made the structures and vibrations, from starts that learned potentials proposed, and r²SCAN+rVV10, optB88-vdW and RPBE are single points on those structures. optB88-vdW is close kin to rev-vdW-DF2, so their agreement shows little, and RPBE has no dispersion, so it binds large fragments too weakly. A star marks what is adsorbed. Each fragment is alone in its cell on a clean face, where a film that grows is crowded and rough. Energies are electronic, with no zero-point energy unless they say so. The slab is Mo66, with its lowest 30 atoms held, in a cell of 1.11 nm² by 25 Å, with a dipole correction. Its k-mesh is 2×2 shifted for structures and 3×3 for energies, which are extrapolated from a Gaussian smearing of 0.2 eV. Each energy had a search for lower electronic states. rev-vdW-DF2's also tested for a magnet, and the other methods have spin only where it found one. Free molecules and solids were relaxed in rev-vdW-DF2 too, in cells and meshes of their own, and each method has one cutoff for them and the slab. Atoms count as bonded within 1.22 times the sum of their covalent radii plus 0.1 Å, and hollows of different stacking aren't told apart. Wavenumbers are with the slab held still, so by the reduced mass the stretch of a bond to one of its atoms is too low, by up to about half where that atom is much the lighter.", "search": "The learned potential PET-MAD relaxed 40 starts, which were made by docking it at random sites. It then tried 16 changes to the lowest. Another learned potential relaxed 48 more starts. DFT relaxed 2 of the proposed structures.", "known_errors": ["Against 9 binding energies of H, O and small molecules on Ru, Rh and Ir, derived from measurements, the mean absolute error was 0.33 eV (29% of the mean size) in rev-vdW-DF2, 0.49 (43%) in r²SCAN+rVV10, 0.33 (29%) in optB88-vdW and 0.29 (25%) in RPBE. In rev-vdW-DF2, all of them were too strong. RPBE's error is mostly that of NH₃ and two alkanes, which it binds too weakly or not at all. In rev-vdW-DF2, 7 differences between them of over 0.2 eV (0.61 on average) were 25% off, and 100% had the right sign. So rev-vdW-DF2 missed our pass mark (0.2 eV and 25%, with differences under 50% off and 85% right in sign). Trends between faces are barely tested. No measured case had a halogen, a precursor or a large ligand, or was on Mo or a compound.", "In all 26 whole reactions that were checked against tabulated enthalpies (of metal halides, carbonyls and RuO₄), all four methods put the way from the gaseous precursor to the film too far uphill, by a mean 1.6 to 1.9 eV a molecule (47% to 57% of the mean size). Their spread doesn't show this error, and how it's shared among the steps is unknown.", "A random 75 early fragments were searched again, about three times as hard and from another seed. In rev-vdW-DF2 that found a state over 0.1 eV lower (3% of a mean formation energy) in 6 of them, by at most 0.8 eV. The larger ones among them had had about 50 to 65 starts on PET-MAD, where later ones have 112."], "first_starts_that_became_something_else_on_PET-MAD": {"Al* + I*": 24}, "adsorption_energy_eV": {"reaction": "AlI(g) → AlI*", "rev-vdW-DF2": -4.08, "r²SCAN+rVV10": -4.69, "optB88-vdW": -3.94, "RPBE": -3.41, "range": "1.28 eV, 32% of their mean size (0.75 eV without RPBE)", "signs": "agree"}, "formation_energy_eV": {"reaction": "Al(solid) + HI(g) → AlI* + 0.5 H2(g)", "rev-vdW-DF2": -3.59, "r²SCAN+rVV10": -3.83, "optB88-vdW": -3.62, "RPBE": -3.0, "range": "0.83 eV, 24% of their mean size (0.24 eV without RPBE)", "signs": "agree"}, "desorption": {"about": "Whole, by detailed balance with an ideal gas, assuming that every collision sticks with no barrier, on 15 sites a nm². It may react sooner. The adsorbate's atoms vibrate harmonically on a rigid slab, with imaginary modes and those under 50 cm⁻¹ raised to that, which understates the entropy of what is loosely bound.", "°C": [200, 300, 400], "rev-vdW-DF2_zero_point_change_on_adsorbing_eV": 0.04, "free_energy_of_adsorption_at_10_Pa_eV": {"rev-vdW-DF2": [-2.84, -2.59, -2.35], "r²SCAN+rVV10": [-3.45, -3.2, -2.96], "optB88-vdW": [-2.7, -2.45, -2.2], "RPBE": [-2.17, -1.92, -1.67]}, "log10_rate_constant_per_s": {"rev-vdW-DF2": [-26.5, -19.0, -13.8], "r²SCAN+rVV10": [-32.9, -24.4, -18.4], "optB88-vdW": [-24.9, -17.8, -12.8], "RPBE": [-19.3, -13.1, -8.8], "range": [13.6, 11.3, 9.6], "range_without_RPBE": [8.0, 6.6, 5.6]}}, "in_rev-vdW-DF2": {"bonded": "Al to 6 Mo; I to 2 Mo", "bonds_to_the_slab_Å": {"Al1–Mo(s)": [2.58, 2.59, 2.86, 2.91, 2.99, 3.21], "I2–Mo(s)": [2.9, 2.91]}, "own_bonds_Å": {"Al1–I2": 2.82}, "bader_charge_e": 0.17, "bader_charges_e": {"Al1": 0.71, "I2": -0.54}, "work_function_eV": {"clean": 4.45, "with_it": 4.28}, "d_band_centre_of_the_bonded_atoms_when_clean_eV": -0.2, "largest_move_of_a_slab_atom_Å": 0.1, "wavenumbers_cm-1": "42 52 107 135 226 306", "poses_and_their_eV_above_it_on_the_structures_mesh": [["Al to 6 Mo; I to 2 Mo", 0.0], ["Al to 3 Mo; I to 3 Mo", 1.04]], "structure_Å": "Al1 0.00 0.00 0.80; I2 -1.80 -1.27 2.57; Mo(s) -1.12 0.19 -1.53; Mo(s) 0.94 -1.69 -1.37; Mo(s) -0.13 2.59 -0.69; Mo(s) 1.93 0.76 -0.73; Mo(s) -3.08 -0.57 0.06; Mo(s) -1.08 -2.55 0.07"}, "run_times": ["a search for a fragment's poses with the learned potential PET-MAD (68 atoms): 74 s on 16 vCPUs (Intel Xeon).", "relaxations with a learned potential, and not DFT (68 atoms): 9 s on one shared H100.", "rev-vdW-DF2 relaxation of a slab, 3 runs (66 to 68 atoms): 29 to 67 s each on 16 vCPUs (AMD EPYC).", "rev-vdW-DF2 single point on a slab, with a search for lower electronic states, 3 runs (66 to 68 atoms): 16 to 327 s each on 16 vCPUs (AMD EPYC).", "r²SCAN+rVV10 single point on a slab, with a search for lower electronic states, 2 runs (66 to 68 atoms): 117 to 145 s each on 16 vCPUs (AMD EPYC).", "optB88-vdW single point on a slab, with a search for lower electronic states, 2 runs (66 to 68 atoms): 36 to 62 s each on 16 vCPUs (AMD EPYC).", "RPBE single point on a slab, with a search for lower electronic states, 2 runs (66 to 68 atoms): 34 to 89 s each on 16 vCPUs (AMD EPYC, Intel Xeon).", "rev-vdW-DF2 force constants of an adsorbate by finite differences in the DFT code (68 atoms): 219 s on 16 vCPUs (AMD EPYC)."]}